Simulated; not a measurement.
{"formula": "K2Yb2BiAs", "space_group": "P4mm", "property": "effective masses", "method": {"name": "r²SCAN+rVV10 without spin–orbit coupling or phonons, as the bare bands' conductivity masses, averaged over each edge's carriers at 300 K", "program": "The DFT code and BoltzTraP2 26.3.1"}, "notes": ["A carrier's mass is the harmonic mean over directions.", "The distance to the next band is the least at one k-point, among the states within 0.1 eV of the edge.", "Spin–orbit coupling on its heavy atoms can change the masses markedly.", "Values are capped at 50 mₑ. A heavier mass is only rough, and the interpolation's noise can make it far too light.", "Coordinates of k are in the reciprocal axes of the conventional cell.", "The remaining notes are on the crystal's structure and ground state.", "r²SCAN binds trivalent Yb too weakly, by about 0.6 eV for each Yb atom beyond its usual error, and divalent YbCl₂ by 0.4, in our tests against measurement.", "r²SCAN puts ytterbium's filled 4f states too high, so the real gap may be much wider than r²SCAN's.", "With spin–orbit coupling a gap in r²SCAN+rVV10 is usually too narrow, so it needn't be nearer the real one than the gap without."], "caution": "Some of these results are doubtful; see the notes after them.", "structure": {"cell": {"a": 5.116, "c": 8.145}, "sites": [["K", "1a", 0, 0, 0], ["K", "1b", 0.5, 0.5, 0.2581], ["Yb", "2c", 0.5, 0, 0.6512], ["Bi", "1a", 0, 0, 0.4226], ["As", "1b", 0.5, 0.5, 0.8266]], "relaxed_in": "r²SCAN+rVV10", "starting_structure": "a calculated one from the Open Quantum Materials Database"}, "values": {"electron_mass_mₑ": 0.74, "electron_masses_by_direction_mₑ": {"in the ab plane": 0.81, "along c": 0.63}, "electron_density_of_states_mass_mₑ": 0.7, "effective_density_of_conduction_states_at_300_K_per_cm3": 1.5e+19, "conduction_bottom_at": "M", "distance_to_the_next_conduction_band_eV": 0.25, "hole_mass_mₑ": "over 50", "hole_masses_by_direction_mₑ": {"in the ab plane": "over 50", "along c": "over 50"}, "hole_density_of_states_mass_mₑ": "over 50", "valence_top_at": "near k = (0.32, 0, 0.5)", "distance_to_the_next_valence_band_eV": 0.0}, "ground_state": {"method": "r²SCAN+rVV10", "program": "dft", "energy_above_hull_meV_per_atom": 93, "magnetic_order": "none"}, "notes_on_the_results": {"notes": ["The valence band comes within 0.02 eV of its top at M too.", "Holes, whose edge lies at a point near k = (0.32, 0, 0.5): 96 mₑ in the ab plane and 920 along c, with a harmonic mean of 140. Their band comes within 0.02 eV of that edge at M, where the gap counts as direct. Their density-of-states mass, with all bands and valleys, is 85 mₑ. At the edge's own wavevector, the next band lies 0.03 eV lower. Among the states within 0.1 eV of the edge, that vertical distance falls to zero.", "HSE06 puts the conduction bottom at Γ, so the electrons' masses may differ from these.", "HSE06 puts the valence top at M, so the holes' masses may differ from these.", "The gap of these bands, 0.11 eV, is well under HSE06's, 1.33, so their edges may be other states than the real ones, or have other shapes.", "r²SCAN+rVV10 puts ytterbium's filled 4f states too high, so the holes here may be theirs where a real crystal's aren't.", "The remaining notes are on the crystal's structure and ground state.", "Spin–orbit coupling takes the ground state's density of states at the Fermi level from 0.00 to 10.14 per eV per atom."], "on_the_method": {"known_error": "We have no test on bands as narrow as its holes', whose masses depend strongly on the functional, and whose real carriers often hop as small polarons."}}, "run_times": {"this_property": ["r²SCAN+rVV10 single point with band energies, 3 runs (6 atoms, 100 k-points): from 13 s (bands at 1 k-point) to 33 s (bands at 80 k-points) on 4 vCPUs (Intel Xeon), summing to 69 s.", "r²SCAN+rVV10 single point with band energies, 3 runs (6 atoms, 100 k-points): from 7 s (bands at 124 k-points) to 24 s (bands at 320 k-points) on 16 vCPUs (Intel Xeon), summing to 49 s.", "BoltzTraP2, band interpolation and Boltzmann transport (6 atoms, 16 bands, 203 irreducible k-points): 6 s on 4 vCPUs (Intel Xeon).", "Together these used 18 vCPU-minutes."]}}